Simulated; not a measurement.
{"formula": "Ba2MgMoO6", "space_group": "Fm-3m", "property": "point defect", "of": {"defect": "O vacancy"}, "method": {"name": "DD-RSH-CAM supercell at one k-point, with the atoms held where r²SCAN left them after a search in PBEsol, and corrected for its size", "program": "VASP 6.6.1, with our DFT code for the band gap and the permittivities, and pydefect 0.10.1 for the correction", "known_error": "Seven anion vacancies' levels were 0.2 eV from measured ones on average."}, "notes": ["Charges from +2 to 0 were calculated, in a supercell of 60 atoms whose images lie 9.9 Å apart. There, at one mean-value k-point, away from Γ, VASP relaxed six defect structures with PBEsol, and then, with r²SCAN, the best at each charge that the defect held. A relaxation stops, often at its first step in the second functional, once it is predicted to gain under 4 meV more in the first or 8 meV in the second, and that gain is counted. One that runs out of steps may have up to 50 meV left. The size correction (after Kumagai and Oba) uses a static permittivity of 23.", "The remaining notes are on the crystal's structure and ground state.", "The gap in r²SCAN is typically 20 to 30% too narrow, by our tests."], "caution": "Some of these results are doubtful; see the notes after them.", "values": {"host_band_gap_eV": 4.49, "stable_charges": [2, 1, 0], "further_charges_may_be_stable": true, "transition_levels": [{"charges": "+2/+1", "above_valence_band_eV": 3.41, "below_conduction_band_eV": 1.08}, {"charges": "+1/0", "above_valence_band_eV": null, "below_conduction_band_eV": null}]}, "structure": {"cell": {"a": 8.098}, "sites": [["Ba", "8c", 0.25, 0.25, 0.25], ["Mg", "4a", 0, 0, 0], ["Mo", "4b", 0.5, 0.5, 0.5], ["O", "24e", 0.2618, 0, 0]], "relaxed_in": "r²SCAN", "starting_structure": "a calculated one from the Materials Cloud three-dimensional crystals database, as copied in the data set Massive Atomic Diversity"}, "ground_state": {"method": "r²SCAN", "program": "our DFT code", "energy_above_hull_meV_per_atom": 0, "magnetic_order": "none"}, "notes_on_the_results": {"notes": ["VASP then ran DD-RSH-CAM on two of the defect's structures and on the perfect cell, with the atoms held. Those are the states that were stable in r²SCAN or might become so, and the hybrid hasn't tested any other charge. The valence-band top is the perfect cell's highest level, moved by r²SCAN's step from its k-point to the true top, and the gap of 4.5 eV is DD-RSH-CAM's by our DFT code. DD-RSH-CAM's share of exact exchange falls from 100% at short range to 22% at long range, which is the inverse of the crystal's electronic permittivity, and is half way between at 0.3 Å. Where a band edge is made of d levels whose shell isn't full, DD-RSH-CAM's gap can be far too wide: by 1 to 3 eV in the monoxides from MnO to NiO (Liu et al., 2020, J. Phys.: Condens. Matter 32, 015502). In our tests it is 0.7 eV too wide in TiO₂, whose shell is empty, and in LiCoO₂, whose cobalt has no moment, it is 6.5 eV where HSE06 gives 4.2.", "As the Fermi level rises through the gap, the defect's charge goes from +2 to +1, then 0. (+2/+1) lies 3.41 eV above the valence-band top and 1.08 eV below the conduction-band bottom. (+1/0) isn't settled: at a charge of 0, a further electron may well be held like the one before it, but this method can't show by how much. It isn't known whether the defect can turn negative.", "Counting from the valence-band top, the study from r²SCAN's energies, in HSE06's gap of 3.5 eV, has (+2/+1) at 2.48 eV; (+1/0) not settled. That puts (+2/+1) 0.98 eV below HSE06's conduction-band bottom. That study's energy at a charge of +1 isn't plain r²SCAN's, whose self-interaction tends to spread a carrier. The trapped electron's energy is taken from its orbital, as calculated in the same structure without that carrier.", "At a charge of +2, its nearest Mo (at first 1.93 Å away) moves about 0.25 Å outwards, and its nearest Mg (at first 2.12 Å away) moves about 0.2 Å outwards. At a charge of +1, with one unpaired electron and 74% of the atoms' spin on one Mo, its nearest Mo (at first 1.93 Å away) moves about 0.2 Å outwards, and its nearest Mg (at first 2.12 Å away) moves about 0.2 Å outwards.", "With self-interaction taken out, the study in r²SCAN traps an electron 0.98 eV from the conduction-band bottom, at a charge of +1. Methods can differ by half an eV or more on such a carrier, even on one structure."]}, "run_times": {"this_property": ["Our DFT code, r²SCAN DFPT permittivity and Born charges with their ground state (10 atoms, 5×5×5 k-mesh, further k-points of its own for the field's response): 12 s on 4 vCPUs (AMD EPYC).", "Our DFT code, RPA@r²SCAN dielectric matrix at one q-point with its ground state (10 atoms, 4 k-points, 1,192 empty bands, 150 eV screening cutoff): 12 s on 16 vCPUs (Intel Xeon).", "Our DFT code, DD-RSH-CAM single point (10 atoms, 4×4×4 k-mesh): 18 s on 16 vCPUs (Intel Xeon).", "Our DFT code, r²SCAN single point (10 atoms, 4×4×4 k-mesh): 5 s on 4 vCPUs (AMD EPYC).", "Our DFT code, HSE06 single point (10 atoms, 4×4×4 k-mesh): 8 s on 16 vCPUs (AMD EPYC).", "Our DFT code, r²SCAN single point with band energies (10 atoms, 5×5×5 k-mesh, bands at 4 k-points): 6 s on 4 vCPUs (Intel Xeon).", "Our DFT code, r²SCAN DFPT Γ-point phonons, permittivity and Born charges with their ground state (10 atoms, 5×5×5 k-mesh, further k-points of its own for the field's response): 22 s on 16 vCPUs (Intel Xeon).", "pydefect, finite-size charge corrections, 9 runs: 2 to 5 s each on 4 vCPUs, summing to 31 s.", "Its runs, timed or not, include those on the perfect crystal, and the semilocal search for the defect's structures."]}}